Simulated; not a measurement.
{"formula": "MgGaAlTe4", "space_group": "I-4", "property": "electronic permittivity and Born charges", "method": {"name": "HSE06 perturbation theory, with the ions held, on the structure from r²SCAN+rVV10", "program": "dft", "known_error": "In our tests of HSE06 on 19 crystals without moments, the electronic permittivity was typically 2% from the measured one, and at worst 35% too low."}, "notes": ["The indices and the reflectance, at normal incidence, hold well below the gap and above the vibrations, and the polarisability is by Clausius and Mossotti's relation. A single permittivity is a mean over directions, and the single index and the reflectance follow from the mean electronic permittivity. The principal indices are listed lowest first, and the birefringence is their spread.", "Tensors have x along a and y in the plane of a and b, and a Born tensor is that of the atom at its site's listed position, with a row for each direction of the field.", "The structure's stability wasn't tested in HSE06.", "The values leave out spin–orbit coupling.", "The remaining notes are on the crystal's structure and ground state.", "The gap in r²SCAN+rVV10 is typically 20 to 30% too narrow, by our tests.", "With spin–orbit coupling a gap in r²SCAN+rVV10 is usually too narrow, so it needn't be nearer the real one than the gap without."], "caution": "Some of these results are doubtful; see the notes after them.", "structure": {"cell": {"a": 6.186, "c": 11.712}, "sites": [["Mg", "2a", 0, 0, 0], ["Ga", "2b", 0, 0, 0.5], ["Al", "2c", 0, 0.5, 0.25], ["Te", "8g", 0.2284, 0.2477, 0.637]], "relaxed_in": "r²SCAN+rVV10", "starting_structure": "a calculated one, made by putting other elements into a structure from the Materials Project or the Crystallography Open Database and relaxing it with the learned potential PET-OMat"}, "values": {"electronic_permittivity": 6.9, "refractive_index": 2.63, "principal_refractive_indices": [2.611, 2.611, 2.66], "birefringence": 0.05, "reflectance_below_the_gap": 0.201, "electronic_polarisability_Å3_per_formula_unit": 35.5, "electronic_permittivity_tensor": [[6.82, 0, 0], [0, 6.82, 0], [0, 0, 7.08]], "born_charges_e": [{"site": "Mg", "mean": 2.05, "tensor": [[2.19, -0.3, 0], [0.3, 2.19, 0], [0, 0, 1.77]]}, {"site": "Ga", "mean": 2.55, "tensor": [[2.45, 0.46, 0], [-0.46, 2.45, 0], [0, 0, 2.76]]}, {"site": "Al", "mean": 2.38, "tensor": [[2.3, -0.5, 0], [0.5, 2.3, 0], [0, 0, 2.56]]}, {"site": "Te", "mean": -1.75, "tensor": [[-1.94, -0.24, -0.4], [-0.41, -1.52, 0.38], [-0.44, 0.44, -1.77]]}]}, "ground_state": {"method": "r²SCAN+rVV10", "program": "dft", "energy_above_hull_meV_per_atom": 0, "magnetic_order": "none"}, "notes_on_the_results": {"notes": ["Those differ slightly, which adds to the error of any difference between the runs, and can by itself fail a check.", "The field's first k-mesh was too coarse, so HSE06's response is from a finer one."]}, "run_times": {"this_property": ["HSE06 single point (7 atoms, 16 k-points): 8 s on 16 vCPUs (AMD EPYC).", "HSE06 DFPT permittivity and Born charges with their ground state (7 atoms, 16 k-points): 5.3 min on 16 vCPUs (AMD EPYC).", "r²SCAN DFPT permittivity and Born charges with their ground state (7 atoms, 16 k-points): 59 s on 4 vCPUs (AMD EPYC).", "r²SCAN DFPT permittivity and Born charges with their ground state (7 atoms, 75 k-points, further k-points of its own for the field's response): 19 s on 16 vCPUs (AMD EPYC).", "HSE06 DFPT permittivity and Born charges with their ground state (7 atoms, 75 k-points, further k-points of its own for the field's response): 65 s on 32 vCPUs (AMD EPYC).", "Together these used 2.2 vCPU-hours."]}}